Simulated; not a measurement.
{"formula": "NaLiHgO2", "space_group": "P3m1", "property": "electric field gradients and quadrupole couplings", "method": {"name": "r²SCAN", "program": "dft", "known_error": "These runs use's own PAW data, which differ from the ground state's."}, "notes": ["The gradients are for atoms at rest. Vzz is the tensor's principal value of largest size. A coupling is the size of eQVzz/h, for the isotope's tabulated quadrupole moment Q (Stone, IAEA, INDC(NDS)-0833, 2021). A site's number counts its element's sites in the structure's order.", "Spin–orbit coupling is left out, which can move the gradients at and beside Hg. In our tests it moved some heavy elements' by next to nothing, and Bi's in Bi₂Se₃ by over half.", "We haven't compared a gradient at Hg with measurement, so the known error doesn't cover it."], "caution": "The crystal's structure or ground state is in some doubt; see the notes after the results.", "structure": {"cell": {"a": 3.377, "c": 6.392}, "sites": [["Na", "1a", 0, 0, 0], ["Li", "1b", "1/3", "2/3", 0.2798], ["Hg", "1c", "2/3", "1/3", 0.6014], ["O", "1b", "1/3", "2/3", 0.8026], ["O", "1c", "2/3", "1/3", 0.2603]], "relaxed_in": "r²SCAN", "starting_structure": "a guess, made by putting other elements into a structure that a learned potential had relaxed, and scaling its cell"}, "values": {"sites": {"Na": {"Vzz_1e21_V_per_m2": -0.055, "asymmetry": 0.0, "isotope": "23Na", "quadrupole_coupling_size_MHz": 0.138, "highest_NQR_line_MHz": 0.069}, "Li": {"Vzz_1e21_V_per_m2": 0.43, "asymmetry": 0.0, "isotope": "7Li", "quadrupole_coupling_size_MHz": 0.416, "highest_NQR_line_MHz": 0.208}, "Hg": {"Vzz_1e21_V_per_m2": -23.6, "asymmetry": 0.0, "Vzz_axis": "along c (towards a neighbouring O)", "isotope": "201Hg", "quadrupole_coupling_size_MHz": 221, "highest_NQR_line_MHz": 111}, "O1": {"Vzz_1e21_V_per_m2": 0.68, "asymmetry": 0.0, "isotope": "17O", "quadrupole_coupling_size_MHz": 0.419, "highest_NQR_line_MHz": 0.126}, "O2": {"Vzz_1e21_V_per_m2": 13.4, "asymmetry": 0.0, "isotope": "17O", "quadrupole_coupling_size_MHz": 8.27, "highest_NQR_line_MHz": 2.48}}}, "ground_state": {"method": "r²SCAN", "program": "dft", "energy_above_hull_meV_per_atom": 165, "magnetic_order": "none"}, "notes_on_the_results": {"notes": ["The remaining notes are on the crystal's structure and ground state.", "Another structure of this formula, one from our own calculations in space group P4/nmm, lies 163 meV per atom below the crystal.", "At its size, the gap in r²SCAN is typically 20 to 40% too narrow, by our tests, and can be under half the real one."]}, "run_times": {"this_property": ["r²SCAN single point with electric field gradients (5 atoms, 726 k-points): 20 s on 4 vCPUs (Intel Xeon)."]}}